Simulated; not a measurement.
{"formula": "EuRuSn3", "space_group": "Pm-3n", "property": "magnetic ground state among collinear orders", "method": {"name": "r²SCAN", "program": "dft", "known_error": "On compounds whose moments are Eu's in our tests, it told rightly whether a magnet has a net moment or is an antiferromagnet in 40 of 65, gave a net moment to 25 of the 51 antiferromagnets, and gave moments to all 6 that have no magnetic order. Its competing phases and elements may have used any of our builds. Put on one zero, their energies agreed within 0.13 meV per atom in nine of ten, but about one magnetic run in fifty ended in another state."}, "notes": ["The moments are spins alone, and a site's is that within a sphere whose radius is about 0.4 of its atom's shortest bond.", "A label such as Eu1 counts that element's sites, in the structure's order.", "The values with spin–orbit coupling rest on a further run, with no atom moved and the spins started along c. All the others leave it out.", "The polarisation is averaged over about 0.1 eV.", "Eu's filled 4f levels lie too high, and can add states of one spin at the Fermi level, so the polarisation may be far too large.", "r²SCAN puts Eu's filled 4f levels too high, which narrows the gap of a compound of divalent Eu or closes it, and its volume can be 5% too small.", "r²SCAN can choose the wrong magnetic order in a metal."], "caution": "Some of these results are doubtful; see the notes after them.", "values": {"magnetic_order": "ferromagnetic", "kind_of_order_is_decided_in_this_method": false, "net_moment_μB_per_formula_unit": 6.7, "magnetisation_T": 0.67, "site_moments_μB": {"Eu1": 6.94, "Eu2": 6.77, "Ru": -0.16}, "spin_polarisation_at_fermi_level_percent": 47, "with_spin_orbit": {"sizes_of_spin_moments_μB": {"Eu": {"from": 6.72, "to": 6.91}, "Ru": 0.15}, "net_spin_moment_μB_per_formula_unit": 6.68}, "without_it_on_the_same_k_points": {"sizes_of_spin_moments_μB": {"Eu": {"from": 6.76, "to": 6.94}, "Ru": 0.16}, "net_spin_moment_μB_per_formula_unit": 6.7}, "list_of_orders": [{"order": "spins opposed in 1/3 of the Eu2–Eu2 pairs at 4.89 Å and 1/6 of the Eu1–Eu2 pairs at 5.47 Å", "energy_meV_per_magnetic_atom": -0.4}, {"order": "spins opposed in 2/3 of the Eu2–Eu2 pairs at 4.89 Å and 1/3 of the Eu1–Eu2 pairs at 5.47 Å", "energy_meV_per_magnetic_atom": -0.3}, {"order": "parallel spins", "energy_meV_per_magnetic_atom": 0}, {"order": "spins opposed in all of the Eu2–Eu2 pairs at 4.89 Å and half of the Eu1–Eu2 pairs at 5.47 Å", "energy_meV_per_magnetic_atom": 1.7}]}, "structure": {"cell": {"a": 9.777}, "sites": [["Eu", "2a", 0, 0, 0], ["Eu", "6c", 0.25, 0, 0.5], ["Ru", "8e", 0.25, 0.25, 0.25], ["Sn", "24k", 0, 0.1584, 0.3158]], "relaxed_in": "r²SCAN", "starting_structure": "a calculated one from the Open Quantum Materials Database"}, "ground_state": {"method": "r²SCAN", "program": "dft", "energy_above_hull_meV_per_atom": 0}, "notes_on_the_results": {"notes": ["By their coarse meshes of k-points, the list's energies can be several meV off.", "The magnetic order is undecided, since the lowest states are too close to rank with confidence. One of them has a net moment of 5.0 μB per formula unit, and the values are for another.", "This is the lowest state found from 15 collinear starts. The list's distances and energies, per Eu, are from rougher runs with fewer k-points, on the structure relaxed from parallel spins. With the full k-points, and relaxed only where that promised a gain, the best other state lies 0.6 meV per Eu higher. The list leaves out further states, from +3.3 up."]}}